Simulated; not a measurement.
{"subject": "Diffusion of one Pt adatom on Fe(110)", "series": ["Adatoms on Fe(110), in which the adatom changes", "Pt adatoms on metals' bcc (110) faces, in which the substrate's metal changes"], "substrate": "The cell has Fe₆₄ and one adatom, in 9.91 × 9.91 Å at 109°, and is 21.6 Å high. It was cut from the bcc crystal (a = 2.861 Å in RPBE), with close-packed rows along x, and its lowest 32 atoms are held. In RPBE the slab's moments of over 0.3 μB are all parallel. The clean slab was relaxed in each semilocal method, also from one random shake, which found nothing lower by over 0.02 eV. No other reconstruction was tried, whatever the real face does.", "method": {"RPBE": "Plane-wave PAW in the DFT code, with a cutoff of 420 eV (the middle of a smooth one), 3 × 3 k-points centred on Γ, Gaussian smearing of 0.15 eV extrapolated to zero, and a dipole correction. Spin is collinear, with a free moment. Each site and saddle is converged to 0.03 eV/Å on DFT's own forces, and each saddle's DFT curvature along its path is negative or nearly zero, unless a doubt says otherwise. Forces had an SCF tolerance of 1e-6 eV an atom, which is looser than the default. Each energy had the default, and the program's search for lower electronic states. In a magnetic slab that search keeps the order of the slab's moments.", "r²SCAN+rVV10": "Converged in the same way at its own lattice constant (-0.2%), with a cutoff of 570 eV. Its points began at RPBE's, and it had no search of its own for other sites or paths.", "search": "The learned potential PET-OMat-S v1.0.0, corrected to this case's 19 RPBE points, proposed the structures. From 6 unlike places it found 1 site and traced 2 paths between sites, and 2 exchanges with one surface atom, of which DFT followed the lowest if it came within about 0.6 eV of the hops. Every energy here is DFT's, but which sites a saddle joins, and the stability of each point in other directions, rest on that corrected potential. An exchange that DFT didn't follow can still end far below the adatom's lowest site.", "left_out": "The energies have no zero-point or thermal part, and no spin–orbit coupling. The cell is neutral, and the surface has no defects but those named."}, "known_errors": ["Against 87 measured barriers on flat faces, mostly of metals, r²SCAN+rVV10's median error is 26% (0.08 eV), more often too high than too low, which misses our mark of 20%. Between cases that share an adatom or a substrate and differ by over 0.1 eV, it has the right order in 169 of 186 pairs, with a mean error of 47% of the mean difference. The measurements have errors too, and those of different laboratories sometimes differ severalfold. On the 67 that all three have, the median errors are 25% in r²SCAN+rVV10, 26% in PBEsol and 19% in RPBE.", "Against 26 measured adsorption energies of metal atoms, nearly all on metals, r²SCAN+rVV10's median error is 26% (0.53 eV; always guessing the measured median gives 15%), and it binds too strongly in 21. That misses our mark of 10%.", "A harder search from other starts, begun on another potential, was made for 24 random cases of this sort. It changed none of 31 barriers by over 0.03 eV, and 2 more had a value in only one of the searches. Rearranged structures are only met by chance, and it met one over 0.1 eV below the usual search's lowest in 1 of those cases. In one its lowest site was 1.6 eV (20%) higher.", "In 15 random cases on flat metals, two more layers with a finer k-mesh and more vacuum changed barriers by a mean of 0.01 eV (2% of their mean size) and at most 0.03 eV, and adsorption energies by a mean of 0.04 eV (1% or less of their mean size) and at most 0.14 eV. In 1 case the larger cell gave no barrier. In one more the two cells' lowest sites were unlike structures, 2.8 eV apart.", "In 11 random cases on flat metals, a wider cell changed barriers by a mean of 0.01 eV (3% of their mean size) and at most 0.07 eV, and adsorption energies by a mean of 0.04 eV (1% of their mean size) and at most 0.11 eV. In one more the two cells' lowest sites were unlike structures, 1.1 eV apart."], "meanings": "An adsorption energy is from the clean slab and the free atom, and is negative where the atom binds. A barrier for hopping is the highest saddle on the lowest route that was found from the adatom's lowest site to a copy of it, less that site's energy. A structure counts as rearranged, and not as a site, if an atom of the slab has left its place, or if the adatom lies over 2 Å below where it would touch the slab from above (by covalent radii).", "energies_eV": {"barrier for hopping, in the easiest direction": {"RPBE": 0.421, "r²SCAN+rVV10": 0.464}, "adsorption energy": {"RPBE": -5.339, "r²SCAN+rVV10": -6.64}}, "rates_per_second": {"about": "At 25, 100, 250 and 400 °C, for crossing one copy of that saddle from the site that its barrier counts from, by transition-state theory with no tunnelling or recrossing. Every method takes RPBE's prefactors, which treat the adatom alone, on a held slab, as a quantum harmonic oscillator. The prefactors haven't been checked against measurements, and an error of 0.1 eV in a barrier changes a rate 49-fold at 25 °C and 5.6-fold at 400 °C.", "hopping, in the easiest direction": {"prefactor": "1.4e12, 1.4e12, 1.4e12, 1.4e12 (from vibrations of 1.4, 2.5 and 4.2 THz at the site, and 2.3 and 4.3 THz across the saddle)", "RPBE": "1.1e5, 3.0e6, 1.3e8, 1.0e9", "r²SCAN+rVV10": "2.1e4, 7.8e5, 4.9e7, 4.9e8"}}, "routes_in_RPBE": {"barrier for hopping, in the easiest direction": "Routes of this height span the whole plane. On the corrected potential one of them has 1 move, of 2.5 Å, and advances by (-0.8, 2.3) Å."}, "sites_and_saddles_in_RPBE": {"lowest site": {"place": "a long bridge (the lattice's own site)", "nearest_neighbours_A": "2 Fe at 2.42, 2 Fe at 2.65", "height_over_the_clean_slab's_outermost_atom_A": 1.84, "most_displaced_atom_of_the_slab": "Fe, by 0.12 Å", "adatom's_Bader_charge_e": -0.66, "adatom's_Hirshfeld_moment_muB_along_the_top_layer's": 0.68, "change_in_the_work_function_eV": -0.09, "atoms_around_the_adatom_A": "Pt 0.00 0.00 0.00; Fe 0.88 1.26 -1.87; Fe -0.90 -1.26 -1.87; Fe 1.63 -1.15 -1.74; Fe -1.63 1.15 -1.74; Fe -0.01 0.00 -3.87; Fe 3.32 1.18 -1.83; Fe 0.00 -3.53 -1.83; Fe -0.01 3.53 -1.83; Fe -3.33 -1.17 -1.83"}, "saddle of the hop": {"energy_over_the_lowest_site_eV": 0.421, "place": "a short bridge", "nearest_neighbours_A": "2 Fe at 2.38", "height_over_the_clean_slab's_outermost_atom_A": 1.89, "most_displaced_atom_of_the_slab": "Fe, by 0.14 Å", "adatom's_Bader_charge_e": -0.63, "adatom's_Hirshfeld_moment_muB_along_the_top_layer's": 0.69, "change_in_the_work_function_eV": -0.08, "adatom's_rough_share_of_the_motion_along_the_path": 0.89, "atoms_around_the_adatom_A": "Pt 0.00 0.00 0.00; Fe 1.33 -0.02 -1.97; Fe -1.34 0.02 -1.97; Fe 0.40 2.27 -1.77; Fe -0.41 -2.27 -1.77; Fe -2.10 2.35 -1.87; Fe 2.10 -2.36 -1.87; Fe -0.41 1.18 -3.93; Fe 0.40 -1.18 -3.93; Fe 2.89 2.32 -1.90; Fe -2.89 -2.32 -1.90; Fe 3.74 -0.02 -1.89; Fe -3.74 0.01 -1.89"}}, "clean_surface": {"work_function_eV": {"RPBE": 4.62, "r²SCAN+rVV10": 4.99}, "top_layer's_d_band_centre_from_the_Fermi_level_eV": {"RPBE": {"Fe": -0.7}}, "largest_Hirshfeld_moment_of_an_atom_muB": {"RPBE": 2.73, "r²SCAN+rVV10": 2.88}}, "free_atom": {"moment_muB": {"RPBE": 2.0, "r²SCAN+rVV10": 2.0}}, "run_times": ["r²SCAN+rVV10 relaxation of a bulk metal in the DFT code (1 atoms): 10 s on 8 vCPUs (AMD EPYC).", "r²SCAN+rVV10 relaxation of a clean slab (64 atoms): 313 s on 16 vCPUs (AMD EPYC).", "RPBE relaxation of a bulk metal in the DFT code (1 atoms): 7 s on 8 vCPUs (AMD EPYC).", "RPBE relaxation of a clean slab, 2 runs (64 atoms): 170 to 349 s each on 16 vCPUs (Intel Xeon).", "search for sites and paths on the learned potential PET-OMat-S v1.0.0 (65 atoms): 195 s on 8 vCPUs (Intel Xeon).", "RPBE single points that steer the search in the DFT code, 3 runs (65 atoms): 12 to 16 s each on one H100.", "search for sites and paths on the learned potential PET-OMat-S v1.0.0, corrected to the DFT points so far, 2 runs (65 atoms): 175 to 186 s each on 8 vCPUs (AMD EPYC).", "RPBE points that settle a minimum, and its search for lower states, in the DFT code (65 atoms): 60 s on one H100.", "RPBE points that settle a saddle, and its search for lower states, in the DFT code (65 atoms): 42 s on one H100.", "RPBE single point of a clean slab, with the search for lower states, in the DFT code (64 atoms): 142 s on 16 vCPUs (AMD EPYC).", "RPBE states of a free atom in the DFT code (1 atoms): 24 s on 8 vCPUs (AMD EPYC).", "RPBE single points for the adatom's vibrations in the DFT code, 2 runs (65 atoms): 23 to 42 s each on one H100.", "r²SCAN+rVV10 single point of a clean slab, with the search for lower states, in the DFT code (64 atoms): 31 s on one H100.", "r²SCAN+rVV10 states of a free atom in the DFT code (1 atoms): 323 s on 8 vCPUs (AMD EPYC).", "r²SCAN+rVV10 points that settle a minimum, and its search for lower states, in the DFT code (65 atoms): 43 s on one H100.", "r²SCAN+rVV10 points that settle a saddle, and its search for lower states, in the DFT code (65 atoms): 71 s on one H100."]}